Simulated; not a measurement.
{"formula": "NpTa3O10", "space_group": "Fddd", "property": "relaxed structure and formation energy", "method": {"name": "r²SCAN+U (U = 1 eV on Np)", "program": "dft", "known_error": "On 18 oxides and halides of Np and Pu in our tests, each left out of the fit of its elements' energies, it missed measured formation enthalpies by 0.04 eV per atom on average, but, partly against estimated enthalpies, it put some halides 0.05 to 0.27 too low."}, "notes": ["A learned potential took the relaxation's first steps, and DFT finished it. No distortion of lower symmetry was looked for, except any that an order of spins or orbitals brings, so the crystal may be unstable against one.", "The values with spin–orbit coupling rest on a further run, with no atom moved and the spins started along c. All the others leave it out.", "The hull is built from a list of measured and predicted phases of these elements, in the same method. Most of those were relaxed by a learned potential and then loosely by DFT, which in a few left the potential's cell as it was.", "The energies of the metals with a U, and of O₂, F₂ and Cl₂, each have a shift that is fitted to measured formation enthalpies.", "A label such as Ta1 counts that element's sites, in the structure's order.", "The formation energy is relative to Np's fitted energy, bcc Ta and O₂'s fitted energy.", "Our list of phases has no other structure of this formula, so none was compared.", "The moments on neptunium are the spins alone, without the orbital moment, which opposes the spin and is usually as large or larger. The real moments on neptunium, and their order, may be quite different, or they may vanish.", "Neptunium has no stable isotope, so this crystal is radioactive.", "The formation energy isn't corrected for spin–orbit coupling.", "In our tests on NpO₂ and PuO₂, the gap in r²SCAN+U was 0.9 to 1.4 eV too narrow (against the measured gaps in McCleskey et al., J. Appl. Phys. 113, 013515, 2013).", "With spin–orbit coupling a gap in r²SCAN+U is usually too narrow, so it needn't be nearer the real one than the gap without.", "r²SCAN+U can choose the wrong magnetic order, or give one to a crystal that really has none."], "caution": "Some of these results are doubtful; see the notes after them.", "structure": {"origin_choice": 2, "cell": {"a": 7.445, "b": 12.871, "c": 15.885}, "sites": [["Np", "8a", 0.125, 0.125, 0.125], ["Ta", "8b", 0.125, 0.125, 0.625], ["Ta", "16g", 0.125, 0.125, 0.3857], ["O", "16f", 0.125, 0.3294, 0.125], ["O", "16g", 0.125, 0.125, 0.0087], ["O", "16g", 0.125, 0.125, 0.5013], ["O", "32h", 0.071, 0.2728, 0.8782]], "relaxed_in": "r²SCAN+U (U = 1 eV on Np)", "before_relaxation": {"source": "a guess, made by putting other elements into another crystal's structure, and relaxing or resizing it with learned potentials", "space_group": "Fddd", "origin_choice": 2, "cell": {"a": 7.447, "b": 12.876, "c": 15.896}, "sites": [["Np", "8a", 0.125, 0.125, 0.125], ["Ta", "8b", 0.125, 0.125, 0.625], ["Ta", "16g", 0.125, 0.125, 0.3851], ["O", "16f", 0.125, 0.3283, 0.125], ["O", "16g", 0.125, 0.125, 0.0078], ["O", "16g", 0.125, 0.125, 0.5011], ["O", "32h", 0.072, 0.2733, 0.8783]]}}, "values": {"formation_energy_eV_per_atom": -3.246, "energy_above_hull_meV_per_atom": 0, "band_gap_eV": 2.7, "gap_is_direct": true, "least_direct_gap_eV": 2.7, "density_g_per_cm3": 8.2, "volume_Å3_per_atom": 13.59, "magnetic_order": "ferromagnetic", "kind_of_order_is_decided_in_this_method": false, "net_moment_μB_per_formula_unit": 2.0, "band_gap_with_spin_orbit_eV": 2.58, "dimensions_of_bonding": 3, "is_polar": false, "nearest_neighbours_Å": {"Ta–O": 1.84, "Np–O": 1.85}, "neighbours": {"Np": "8 O (2 at 1.85, 4 at 2.62 and 2 at 2.63 Å, the nearest two 180° apart) [distorted NpO₈ hexagonal bipyramid]", "Ta1": "6 O at 1.96 Å [TaO₆ octahedron, angles 84 to 96°]", "Ta2": "6 O (1 at 1.84, 4 at 1.96 and 1 at 2.29 Å) [TaO₆ octahedron, uneven bonds, angles 83 to 97°]", "O1 and O4": "2 Ta at 1.96 Å (143 to 145° apart) and 1 Np at 2.62 to 2.63 Å", "O2": "1 Np at 1.85 Å and 1 Ta at 2.29 Å", "O3": "2 Ta at 1.84 and 1.96 Å (180° apart)"}, "shortest_distances_of_other_pairs_Å": {"Np–Ta": 3.72, "Ta–Ta": 3.72}, "lowest_mixture_of_other_formulas": [{"formula": "Ta2O5", "space_group": "C2/c", "share_of_atoms": 0.75, "formation_energy_eV_per_atom": -3.196, "structure_is_by_analogy": true}, {"formula": "Np2O5", "space_group": "C2/c", "share_of_atoms": 0.25, "formation_energy_eV_per_atom": -3.232, "structure_is_from": "the Materials Project"}], "energy_above_that_mixture_meV_per_atom": -41}, "notes_on_the_results": {"notes": ["The lowest orders that were compared lie within 1 meV per magnetic atom of each other, so in this method the crystal would order only below about 10 K, if at all, unless other pairs of spins couple more strongly.", "Through its 8 O, Np shares edges with 6 Ta, and corners with 2 Ta. Through its 6 O, Ta1 shares edges with 2 Np, and corners with 6 Ta (Ta–O–Ta 143 to 180°). Through its 6 O, Ta2 shares edges with 2 Np, and corners with 1 Np and 5 Ta (Ta–O–Ta 143 to 180°).", "The relaxed crystal is itself among the listed phases, one built by analogy with a form of UTa₃O₁₀.", "The magnetic order is undecided, since the lowest states are too close to rank with confidence.", "An order of the f orbitals shifts atoms by up to 0.03 Å, which is averaged out in the structure that is given.", "Occupations of the f shells' natural orbitals, out of 1 for each spin, with U = 1 eV on Np: Np, majority 1.00 × 2, 0.52, 0.23 × 2, 0.06, 0.01 and minority 0.41, 0.17 × 2, 0.06, 0.01 × 3. These 5f orbitals are found without spin–orbit coupling, which would mix them, so the real states are combinations of them.", "The electrons with a U may settle in several states, and this is the lowest that a search found in this cell. The orbitals with a U have less symmetry than the starting structure, and the atoms were free to follow.", "The band gap is direct, at a point near k = (0.59, 0, 0). Both edges of the gap belong to the majority spin. The conduction bands are as low at the zone-boundary point k = (0.5, 0.5, 0.5), to within 0.01 eV. Here k is in the reciprocal axes of the conventional cell."]}, "run_times": {"relaxation_and_ground_state": ["The learned potential PET-OMat, first guess at the structure, which DFT may not use (28 atoms): 10 s on 4 vCPUs (Intel Xeon).", "r²SCAN+U single point, 10 runs (28 atoms): from 33 s (3×3×3 k-mesh, light settings) to 3.3 min (3×3×3 k-mesh, spin-polarised) on 4 vCPUs (Intel Xeon), summing to 14 min.", "r²SCAN+U single point, 6 runs (spin-polarised): from 19 s (28 atoms, 3×3×3 k-mesh) to 56 s (56 atoms, 18 k-points, light settings) on 16 vCPUs, summing to 3.6 min.", "r²SCAN+U search for the lowest filling of the orbitals, 3 runs (28 atoms, 2×2×2 k-mesh, spin-polarised, light settings): 34 s to 4.8 min each on 4 vCPUs (Intel Xeon), summing to 6.2 min.", "r²SCAN+U relaxation, 6 runs (spin-polarised): from 62 s (28 atoms, 3×3×3 k-mesh, 2 steps) to 18 min (56 atoms, 60 k-points, 2 steps) on 16 vCPUs (Intel Xeon), summing to 31 min.", "r²SCAN+U single point with band energies, 3 runs (28 atoms, spin-polarised): from 56 s (16 k-points, bands at 17 k-points) to 2.8 min (120 k-points, bands at 55 k-points) on 16 vCPUs (Intel Xeon), summing to 5.5 min.", "r²SCAN+U+SOC single point with band energies, 2 runs (28 atoms, 16 k-points): 4.2 min (bands at 17 k-points) and 25 min (with a search for the band edges over many further k-points) on 16 vCPUs (Intel Xeon).", "Together these used 20 vCPU-hours."]}}